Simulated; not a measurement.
{"formula": "Pd2AuTe4", "space_group": "C2/m", "property": "Bader charges", "method": {"name": "r²SCAN+rVV10, with Bader's analysis of the density", "program": "our DFT code", "known_error": "In our tests on over 100 crystals, our DFT code's and VASP's mean charges of an element differed by 0.01 e in the median, and by about 0.3 e at most, in perchlorates, where our DFT code's match a calculation with all the electrons."}, "notes": ["A Bader charge is not an oxidation state: in a salt it's usually smaller, and in an alloy it also counts how the atoms share the space.", "Our own script averages the atoms' charges, and gives any maximum of the density on a bond between two like atoms of a non-metal or metalloid to those atoms.", "Electrons between the atoms, as in an electride, count as an atom's unless the density has a maximum there.", "The values leave out spin–orbit coupling."], "values": {"mean_charges_e": {"Pd": -0.12, "Au": -0.23, "Te": 0.12}, "mean_basin_volumes_Å3": {"Pd": 18.1, "Au": 21.2, "Te": 28.3}}, "structure": {"cell": {"a": 13.281, "b": 4.237, "c": 7.093, "beta": 121.33}, "sites": [["Pd", "4i", 0.2549, 0, 0.2401], ["Au", "2a", 0, 0, 0], ["Te", "4i", 0.1223, 0, 0.7753], ["Te", "4i", 0.3614, 0, 0.6909]], "relaxed_in": "r²SCAN+rVV10", "starting_structure": "a calculated one from the Alexandria database"}, "ground_state": {"method": "r²SCAN+rVV10", "program": "our DFT code", "energy_above_hull_meV_per_atom": 102, "magnetic_order": "none"}, "run_times": {"this_property": ["Our DFT code, r²SCAN+rVV10 single point with Bader charges (7 atoms, 560 k-points): 57 s on 16 vCPUs (Intel Xeon)."]}}